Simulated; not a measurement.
{"formula": "Fe3Rh4Ge", "space_group": "P4/mmm", "property": "electric field gradients and quadrupole couplings", "method": {"name": "r²SCAN", "program": "dft", "known_error": "In our tests on 74 crystals, none a known magnet or with a U, 83 quadrupole couplings lay typically 10% from the measured ones, but small ones can be far off, and in four salts with nearly degenerate d orbitals Fe's Mössbauer splittings were mostly 1.6 to 3 times too large."}, "notes": ["The gradients are for atoms at rest. Vzz is the tensor's principal value of largest size. A coupling is the size of eQVzz/h, for the isotope's tabulated quadrupole moment Q (Stone, IAEA, INDC(NDS)-0833, 2021). A site's number counts its element's sites in the structure's order.", "The gradients are those of the magnetic state, whose order, uneven filling of the orbitals or slight distortion can give a site a gradient or an asymmetry that the structure's symmetry forbids. Where it makes a site's atoms differ, the largest is given. An NQR line leaves out the hyperfine field of that order, which would split it.", "The remaining notes are on the crystal's structure and ground state.", "r²SCAN puts the magnetic metals Cr, Fe and Co too low in energy beside many of their compounds, so one that has been made can seem unstable, most of all where that element is among its competing phases.", "r²SCAN can give a metal moments that are too large, or that the real one lacks, and can choose the wrong order."], "caution": "Some of these results are doubtful; see the notes after them.", "structure": {"cell": {"a": 4.051, "c": 6.499}, "sites": [["Fe", "1a", 0, 0, 0], ["Fe", "1b", 0, 0, 0.5], ["Fe", "1c", 0.5, 0.5, 0], ["Rh", "4i", 0, 0.5, 0.2545], ["Ge", "1d", 0.5, 0.5, 0.5]], "relaxed_in": "r²SCAN", "starting_structure": "a calculated one from the Alexandria database"}, "values": {"sites": {"Fe1": {"Vzz_1e21_V_per_m2": -0.85, "asymmetry": 0.0}, "Fe2": {"Vzz_1e21_V_per_m2": -2.21, "asymmetry": 0.0}, "Fe3": {"Vzz_1e21_V_per_m2": -0.16, "asymmetry": 0.0}, "Rh": {"Vzz_1e21_V_per_m2": -2.33, "asymmetry": 0.88}, "Ge": {"Vzz_1e21_V_per_m2": -0.69, "asymmetry": 0.0, "Vzz_axis": "along c", "isotope": "73Ge", "quadrupole_coupling_size_MHz": 3.27, "highest_NQR_line_MHz": 0.546}}}, "ground_state": {"method": "r²SCAN", "program": "dft", "energy_above_hull_meV_per_atom": 20, "magnetic_order": "ferrimagnetic", "kind_of_order_is_decided_in_this_method": false}, "notes_on_the_results": {"notes": ["By Löwdin's projections, Ge's p orbital along the axis of Vzz holds 1.02 electrons, and the two across it 1.03 each on average. These counts move charge from anions to cations, so they compare only between sites with like neighbours, and to about 0.03 electron. In our tests an imbalance of under 0.2 electron followed the gradient poorly.", "At Fe1, Fe2, Fe3 and Rh, a coarser mesh of k-points may change the gradient by up to a quarter, or by 0.04 × 10²¹ V/m² where it is small.", "Where the asymmetry is near 1, Vzz's sign and axis say little.", "The remaining notes are on the crystal's structure and ground state.", "The magnetic order is undecided, since the lowest states are too close to rank with confidence."]}, "run_times": {"this_property": ["r²SCAN single point with electric field gradients, 2 runs (8 atoms, spin-polarised): 31 s (1,694 k-points) and 68 s (3,528 k-points) on 16 vCPUs (AMD EPYC).", "r²SCAN single point (8 atoms, 810 k-points, spin-polarised): 72 s on 4 vCPUs (AMD EPYC).", "Together these used 31 vCPU-minutes."]}}